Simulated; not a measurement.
{"formula": "ZnO", "space_group": "F-43m", "property": "surface energy and band edges", "of": {"face": "(2 1 1)", "terminations": ["ZnO, with ZnO at 0.93 Å beneath it as cut", "ZnO, with ZnO at 0.93 Å beneath it as cut"]}, "method": {"name": "r²SCAN on a slab", "program": "dft"}, "notes": ["The cut breaks 15.8 Zn–O (1.97 Å) bonds per nm², for the two new faces together.", "The slab's two sides end in the same planes, but their atoms may lie differently, so its energy and stress are their means, and any pair of numbers has one for each.", "The slab is bare and stoichiometric. A learned potential (PET-OMat) chose its cut.", "The remaining notes are on the crystal's structure and ground state.", "A real form can lie above another if it is made at high pressure or temperature. DFT can also misrank two forms, as r²SCAN puts rutile above anatase, and hcp Co above bcc.", "The gap of an oxide of Zn, Cd, In or tetravalent Sn in r²SCAN is often half the real one."], "caution": "Some of these results are doubtful; see the notes after them.", "values": {"mean_surface_energy_J_per_m2": null, "ionisation_energy_eV": null, "electron_affinity_eV": null}, "structure": {"cell": {"a": 4.553}, "sites": [["Zn", "4a", 0, 0, 0], ["O", "4c", 0.25, 0.25, 0.25]], "relaxed_in": "r²SCAN", "starting_structure": "a calculated one from the Materials Project", "slab": {"atoms": 42, "thickness_A": 19.5, "surface_cell": {"a": 3.22, "b": 7.89, "gamma": 90.0}}}, "ground_state": {"method": "r²SCAN", "program": "dft", "energy_above_hull_meV_per_atom": 9, "magnetic_order": "none"}, "notes_on_the_results": {"notes": ["As cut, the slab has an electric field inside, from a polar cut or from charge that passes between its sides, and it wasn't relaxed. Another termination of this face needn't have one. Such a field tilts a slab's levels, and makes its energy depend on its thickness. So its figures are unreliable, and none is given as a value.", "The remaining notes are on the crystal's structure and ground state.", "The crystal lies 9 meV per atom above another structure of this formula, a measured one (COD 2300450) in space group P6_3mc."], "on_the_method": {"known_error": "None applies, since it gives no value."}}, "run_times": {"this_property": ["The learned potential PET-OMat, first guess at the structure, which DFT may not use (2 atoms): 12 s on 4 vCPUs (AMD EPYC).", "The learned potential PET-OMat, screening and relaxations of candidate slabs, 4 runs (at most 128 atoms): from 22 s (1 face) to 1.7 min (7 faces) on 16 vCPUs, summing to 3.8 min.", "r²SCAN relaxation in a fixed cell (20 atoms, 20 k-points, cell with vacuum, 4 steps): 18 s on 4 vCPUs (AMD EPYC).", "r²SCAN relaxation in a fixed cell, 3 runs (cell with vacuum): from 13 s (28 atoms, 16 k-points, 4 steps) to 16 s (40 atoms, 16 k-points, 2 steps) on 16 vCPUs (AMD EPYC), summing to 44 s.", "r²SCAN single point, 10 runs: from 5 s (2 atoms, 483 k-points) to 34 s (28 atoms, 35 k-points, cell with vacuum) on 4 vCPUs (AMD EPYC), summing to 2.5 min.", "r²SCAN single point, 6 runs: from 11 s (2 atoms, 8,568 k-points) to 1.7 min (40 atoms, 136 k-points, cell with vacuum) on 16 vCPUs (AMD EPYC), summing to 3.6 min.", "r²SCAN single point with band energies, 2 runs (cell with vacuum): 27 s (28 atoms, 35 k-points, bands at 37 k-points) and 28 s (40 atoms, 25 k-points, bands at 28 k-points) on 16 vCPUs (AMD EPYC).", "r²SCAN single point with band energies, 2 runs (2 atoms, bands at 1 k-point): 4 s (9×9×9 k-mesh) and 4 s (7×7×7 k-mesh) on 4 vCPUs (AMD EPYC).", "HSE06 single point (2 atoms, 9×9×9 k-mesh): 5 s on 16 vCPUs (AMD EPYC).", "HSE06 single point, 2 runs (cell with vacuum): 55 s (20 atoms, 12 k-points) and 92 s (28 atoms, 9 k-points) on 16 vCPUs (AMD EPYC).", "Together these used 3.3 vCPU-hours.", "These runs were for 4 cuts of its faces together."]}}